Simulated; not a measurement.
{"molecule": "PCl2(NCO)", "what": "The cross section and rate for the ionisation of dichloro(isocyanato)phosphine by electrons, with its polarisability, in the gas", "formula": "CCl2NOP", "ligands": {"NCO": "isocyanato"}, "about": "Each species is calculated as one molecule in vacuum, in its lowest form found. Molecules are chosen to fill series, and some have never been made.", "series": ["The ions of MCl2(NCO), in the gas", "The ions of P(NCO)X2, in the gas", "The ions of PCl2X, in the gas", "The ions of PCl₃₋ₙ(NCO)ₙ, in the gas"], "method": {"structure": "The lowest form found of the neutral, a singlet, from starts that the learned potential OrbMol-v2 proposed. It was relaxed in ωB97X-D3(BJ), in PySCF.", "cross_section": "The binary-encounter-Bethe (BEB) model of Kim and Rudd (Phys. Rev. A 50, 3954), a formula with no fitted constant, on the binding and kinetic energies of Hartree–Fock orbitals from PySCF 2.15.1. Those are in def2-TZVP. The level with the largest share (95%) of the orbital that ωB97X-D3(BJ)'s ion lacks is moved to ωB97M-V's vertical ionisation energy, as is any that lies above that, and the others keep Hartree–Fock's energies, which are often too deep. The rates depend strongly on those levels, so they're rougher than the peak. It's the total over all the ions that a collision gives, but leaves out excitation followed by autoionisation. Orbitals of like energies are listed together. Atoms beyond Ne have that basis uncontracted, and SBKJC core potentials, after Huo and Kim (Chem. Phys. Lett. 319, 576). Ionisation from those cores is left out.", "on_G₀W₀'s_levels": "The same sum, on ωB97X-D3(BJ)'s orbitals in that basis, with their binding energies from PySCF's G₀W₀ (density-fitted, by analytic continuation), and with no level moved. Each estimates a band of the photoelectron spectrum, without spin–orbit coupling, though beyond about 20 eV a real band often breaks up into satellites. Levels that DFT puts deeper than 40 eV only keep DFT's energies, and are marked so. A level's make-up is Löwdin's, in the free atoms' orbitals.", "dipole_and_polarisability": "ωB97M-V without its VV10 term, in PySCF, with all electrons in x2c-TZVPPall and diffuse functions. The polarisability is the electronic part alone, from the dipole in small static fields."}, "checks_against_measurements": ["On 13 measured peak cross sections of main-group molecules (etchants, CO2 and halides of Si, Ga, Ge and Sn), BEB on Hartree–Fock's levels is off by a mean of 1.54 Å² (20.6%), and it misses the limits that were set beforehand (20% in values, 50% in their differences, and 85% of those with the right sign). Its mean signed error is -9.8%, and its largest is 3.71 Å². Its differences between related molecules are 38% off, and 10 of the 11 that are clearly not zero have the right sign. On those 13, BEB on G₀W₀'s levels is off by 22.7%, and misses the limits too. On 7 more (alcohols, oxides of nitrogen and C2H2), which are too few to judge, the two are off by 12.5% and 20.6%, or 16.1% and 19.5% with a rough value for SiMe4.", "The rates, and the cross sections away from the peak, aren't checked.", "On 240 measured photoelectron bands up to 20 eV, of 50 small closed-shell molecules with no metal (matched in order), G₀W₀ is off by a mean of 0.24 eV (1.6%) and at most 1.0 eV, which passes the limit of 3% that was set beforehand. On 58 measured first bands of closed shells, many with heavy atoms, G₀W₀ is off by a mean of 0.15 eV (1.3%) and at most 0.5 eV, which passes the limit of 3% that was set beforehand. Radicals' aren't checked.", "On 16 measured polarisabilities (of hydrides, halides, three metallocenes and OsO4), ωB97M-V is off by a mean of 0.31 Å³ (3.6%), which passes the limit of 6% that was set beforehand, as do its trends. It had no case like this one, so this counts as unchecked."], "vertical_ionisation_energy_eV": {"ωB97M-V": 10.18, "PBE0-D3(BJ)": 10.02, "r²SCAN-D4": 9.86, "B2GP-PLYP-D3(BJ)": 10.12, "CCSD(T)": 10.23}, "Hartree–Fock_orbitals_[binding_eV,kinetic_eV,electrons]": [[10.7, 27.1, 2, "moved to the ionisation energy"], [12.5, 36.0, 2], [12.8, 28.9, 2], [13.4, 33.8, 2], [13.8, 33.5, 2], [13.9, 29.0, 2], [15.5, 29.1, 2], [16.3, 27.0, 2], [18.7, 34.7, 2], [18.7, 42.5, 4], [20.8, 69.0, 2], [24.6, 34.9, 2], [30.2, 15.0, 2], [31.6, 15.7, 2], [35.5, 54.6, 2], [40.9, 75.4, 2], [311.3, 436.0, 2], [425.0, 601.7, 2], [561.8, 794.4, 2]], "BEB_cross_section_Å²": {"12 eV": 0.258, "15 eV": 1.25, "20 eV": 3.79, "30 eV": 7.86, "50 eV": 11.5, "70 eV": 12.4, "100 eV": 12.3, "200 eV": 9.88, "500 eV": 5.86, "1000 eV": 3.56}, "its_peak": {"eV": 79, "Å²": 12.5}, "BEB_rate_coefficient_for_Maxwellian_electrons_m³_per_s": {"kT = 2 eV": {"value": 1.9e-16, "with_the_methods'_highest_and_lowest_ionisation_energies": [1.9e-16, 2.2e-16]}, "kT = 3 eV": {"value": 1.8e-15, "with_the_methods'_highest_and_lowest_ionisation_energies": [1.8e-15, 2e-15]}, "kT = 5 eV": {"value": 1.3e-14, "with_the_methods'_highest_and_lowest_ionisation_energies": [1.3e-14, 1.4e-14]}, "kT = 10 eV": {"value": 7.7e-14, "with_the_methods'_highest_and_lowest_ionisation_energies": [7.7e-14, 7.9e-14]}}, "on_G₀W₀'s_levels": {"G₀W₀_levels_[binding_eV,kinetic_eV,electrons,make-up]": [[10.3, 29.4, 2, "33% Cl 3p, 28% P 3p"], [11.7, 40.2, 2, "54% Cl 3p, 27% N 2p"], [12.0, 28.1, 2, "90% Cl 3p"], [12.5, 38.0, 2, "57% Cl 3p, 22% N 2p"], [12.8, 33.9, 2, "62% Cl 3p, 21% N 2p"], [13.0, 28.3, 2, "81% Cl 3p"], [14.3, 28.1, 2, "44% Cl 3p, 23% P 3p"], [15.2, 27.5, 2, "59% Cl 3p"], [16.8, 44.5, 2, "30% O 2p, 26% C 2p"], [16.9, 43.1, 2, "34% C 2p, 34% O 2p"], [17.1, 36.4, 2, "27% Cl 3p"], [18.2, 65.7, 2, "56% O 2p, 20% O 2s"], [21.9, 33.1, 2, "39% N 2p"], [25.6, 15.2, 2, "87% Cl 3s"], [27.0, 17.4, 2, "63% Cl 3s"], [30.2, 54.1, 2, "45% N 2s, 24% C 2p"], [34.9, 76.6, 2, "55% O 2s"], [284.4, 435.2, 2, "99% C 1s", "DFT's"], [393.6, 601.2, 2, "100% N 1s", "DFT's"], [525.1, 793.7, 2, "100% O 1s", "DFT's"]], "BEB_cross_section_Å²": {"12 eV": 0.244, "15 eV": 1.67, "20 eV": 4.73, "30 eV": 9.29, "50 eV": 13.2, "70 eV": 14.1, "100 eV": 13.8, "200 eV": 11.0, "500 eV": 6.48, "1000 eV": 3.93}, "its_peak": {"eV": 76, "Å²": 14.2}, "BEB_rate_coefficient_for_Maxwellian_electrons_m³_per_s": {"kT = 2 eV": 2.4e-16, "kT = 3 eV": 2.3e-15, "kT = 5 eV": 1.6e-14, "kT = 10 eV": 9.2e-14}, "agreement": "Its first level, at 10.33 eV, is 1% above ωB97M-V's vertical ionisation energy. Its peak is 13% above that on Hartree–Fock's levels, and its rate at kT = 3 eV is 25% above theirs."}, "in_ωB97M-V": {"dipole_moment_D": 0.69, "mean_polarisability_Å³": 11.5}, "atoms_in_ωB97X-D3(BJ)_Å": "P 0.000 0.000 0.000; Cl 0.757 1.417 -1.259; Cl -1.962 0.025 -0.580; O 0.076 0.678 3.739; C -0.010 0.766 2.586; N -0.116 0.941 1.396", "run_times": ["ωB97X-D3(BJ) relaxations of a neutral species, with its vibrations, and its single points in four functionals and with spin–orbit coupling, and its ions at that structure, its Hartree–Fock orbitals and its dipole in small fields, in PySCF (6 atoms): 620 s on 4 vCPUs (Intel Xeon).", "ωB97X-D3(BJ) single points of a neutral and its cation, with the neutral's Hartree–Fock orbitals and G0W0 levels, in PySCF (6 atoms): 74 s on 4 vCPUs (AMD EPYC)."]}